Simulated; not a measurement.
{"formula": "C24H12Cl4FeO10S8", "space_group": "C2/m", "property": "orbital make-up of the electronic states", "method": {"name": "r²SCAN+rVV10, with Löwdin's projections of the states", "program": "our DFT code", "known_error": "In our tests on 61 crystals, our DFT code and VASP agreed within 0.05 eV on a centre and 1 point on a share nine times in ten, but another choice of orbitals often changes a share by 10 to 60% of itself, and typically moves a centre by 0.1 eV, or by 0.3 for an early metal's d and 0.7 for a metal's p."}, "notes": ["Our DFT code projects the states on free atoms' orbitals, made orthogonal by Löwdin's method, and our own script averages over energy, so counts and shares are approximate.", "The remaining notes are on the crystal's structure and ground state.", "Without a U, r²SCAN+rVV10 can turn an insulating salt or complex with moments into a metal.", "r²SCAN+rVV10 can give a metal moments that are too large, or that the real one lacks, and can choose the wrong order."], "caution": "The crystal's structure or ground state is in some doubt; see the notes after the results.", "values": {"filled_shells": null, "shares_at_the_fermi_level_percent": null}, "structure": {"cell": {"a": 7.079, "b": 16.928, "c": 13.506, "beta": 101.53}, "sites": [["Fe", "2a", 0, 0, 0], ["H", "8j", 0.1257, 0.4523, 0.9566], ["H", "8j", 0.1756, 0.4231, 0.7841], ["H", "8j", 0.2102, 0.076, 0.7981], ["C", "4i", 0.2379, 0, 0.5538], ["C", "4i", 0.2621, 0, 0.4547], ["C", "8j", 0.0051, 0.1608, 0.9448], ["C", "8j", 0.0121, 0.3049, 0.9446], ["C", "8j", 0.0154, 0.2317, 0.8949], ["C", "8j", 0.1963, 0.4603, 0.7219], ["C", "8j", 0.2187, 0.0397, 0.7334], ["O", "4i", 0.2955, 0, 0.0229], ["O", "8j", 0.0061, 0.0926, 0.9053], ["O", "8j", 0.0268, 0.3699, 0.9039], ["S", "8j", 0.2241, 0.4139, 0.6123], ["S", "8j", 0.2251, 0.0863, 0.621], ["Cl", "8j", 0.0351, 0.2318, 0.7693]], "relaxed_in": "r²SCAN+rVV10", "starting_structure": "a measured one from the Crystallography Open Database"}, "ground_state": {"method": "r²SCAN+rVV10", "program": "our DFT code", "energy_above_hull_meV_per_atom": 302, "magnetic_order": "ferromagnetic", "kind_of_order_is_decided_in_this_method": false}, "notes_on_the_results": {"notes": ["A run for this analysis departs from the ground state's: a moment differs by 2.95 μB. So one of the two isn't converged, or they are in different states. For that reason its figures, which follow, don't count as the crystal's values. Filled states per atom, of the shells that this analysis covers, with their centre, and in brackets their mean energies around the 10% and the 90% mark: Fe 3d, 6.2 electrons at −2.60 eV (−6.18 to −0.98); H 1s, 0.5 electrons at −8.51 eV (−11.09 to −5.67); C 2p, 2.4 electrons at −6.78 eV (−10.75 to −2.47); O 2p, 4.7 electrons at −5.75 eV (−9.50 to −2.68); S 3p, 3.7 electrons at −5.49 eV (−9.52 to −2.38); Cl 3p, 5.1 electrons at −4.82 eV (−7.87 to −2.83). Energies are from the Fermi level, and states are counted down to −12 eV. A shell may have gaps between its marks, and a little weight in a distant band can pull either one far out.", "A run for this analysis departs from the ground state's: a moment differs by 2.95 μB. So one of the two isn't converged, or they are in different states. For that reason its figures, which follow, don't count as the crystal's values. States at the Fermi level, per eV and per atom of each element: Fe 3d 3.128, H 1s 0.002, C 2p 0.047, O 2p 0.160, S 3p 0.082 and Cl 3p 0.003. So the states there are 46% Fe 3d, 17% C 2p, 23% O 2p, 10% S 3p and 4% in other orbitals. All the states, of both spins, per eV and atom: 0.116 at the Fermi level. Below it they average 0.059 over 0.3 eV and 0.086 over 1.5 eV, and above it 0.262 and 0.090. Averaged over about 0.1 eV, the curve that gives those means has 0.238 at its own Fermi level, so the figures at the Fermi level depend much on how the states are smeared and sampled. Within 1.5 eV of the Fermi level, and averaged over about 0.1 eV, that density is highest (0.28) at +0.05 eV, and stays above half of that from −0.08 to +0.42 eV. Unaveraged, it is under 0.002, as in a gap or a very light band, from about +1.01 to +1.51 eV.", "The remaining notes are on the crystal's structure and ground state.", "The magnetic order is undecided, since the lowest states are too close to rank with confidence.", "The ground state's Fermi level lies about 1.1 eV below a gap of about 0.8 eV, with 8 holes between them for every 59 atoms."]}, "run_times": {"this_property": ["Our DFT code, r²SCAN+rVV10 single point with density of states, 2 runs (59 atoms, 500-point k-mesh for the density of states, spin-polarised): 8.0 min (108 k-points) and 35 min (324 k-points) on 16 vCPUs."]}}